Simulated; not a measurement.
{"formula": "ScZrRhZn", "space_group": "F-43m", "property": "optical response and colour of a metal", "method": {"name": "r²SCAN", "program": "dft", "known_error": "In our tests on 21 metals, its reflectance near 633 nm missed the measured one by 4 percentage points in the median, but by 19 to 28 in copper, TiN and AuAl₂, and in an earlier test by 38 in VN."}, "notes": ["The spectrum is that of independent particles, without local fields or spin–orbit coupling. The free electrons' damping isn't calculated, but taken as 0.1 eV. The transitions between bands are smeared by 0.1 eV, and their lifetimes, which would smooth peaks and dips, are left out.", "A reflectance is a flat surface's at normal incidence, and the colour is that of its mirror reflection in daylight. They and ε are means over polarisations. The film is free-standing and has that mean ε, and the sunlight is AM1.5G. The sphere is far smaller than the wavelength, and a value for a range is a mean over photon energy. The dip is the lowest clear local minimum from 390 to 750 nm, and its place is only rough.", "The lowest plasmon is taken as the first energy at which ε₁ rises through zero with an ε₂ under 2, or under 5 if that zero is sharp. The strongest peak of energy loss can lie far higher. Over 8 eV ε₁ often grazes zero, so the plasmon can be many eV wide, and another zero could have counted. Its energy hasn't been tested against measurement."], "values": {"unscreened_plasma_energy_of_free_electrons_eV": 3.5, "lowest_plasmon_eV": 13.89, "interband_onset_eV": null, "reflectance_percent": {"450 nm": 38, "550 nm": 36, "633 nm": 42, "650 nm": 46}, "permittivity_at_633_nm": {"ε1": -0.74, "ε2": 8.7}, "dip_in_reflectance": {"wavelength_nm": 580, "reflectance_percent": 36}, "interband_ε2": {"0.5 eV": 65, "0.75 eV": 52, "1 eV": 52, "1.25 eV": 25, "1.5 eV": 15, "2 eV": 8.4, "3 eV": 12, "5 eV": 13}, "plasmonic_quality_−ε1/ε2_at_633_nm": 0.09, "colour_CIELAB": {"L*": 67, "a*": 3, "b*": -2, "C*": 3}, "sunlight_absorbed_by_an_opaque_piece_percent": 44, "daylight_through_a_10_nm_film_percent": 42, "absorption_of_a_small_sphere_in_water_um2_per_um3": {"400 to 700 nm": 17, "700 to 1350 nm": 6.6}, "mean_interband_ε2_from_800_to_2500_nm": 41}, "structure": {"cell": {"a": 6.581}, "sites": [["Sc", "4a", 0, 0, 0], ["Zr", "4b", 0.5, 0.5, 0.5], ["Rh", "4c", 0.25, 0.25, 0.25], ["Zn", "4d", 0.75, 0.75, 0.75]], "relaxed_in": "r²SCAN", "starting_structure": "a calculated one from the Alexandria database"}, "ground_state": {"method": "r²SCAN", "program": "dft", "energy_above_hull_meV_per_atom": 91, "magnetic_order": "none"}, "notes_on_the_results": {"notes": ["The mean ε₁ first rises through zero at 1.99 eV, but with an ε₂ of 8.6 that is too damped to count as a plasmon. The lowest zero that is sharp, or has little loss, is the plasmon at 13.89 eV.", "Up to 8 eV, the mean ε₂ of the transitions between bands has a local peak of 17 at 3.4 eV. It is already over 1 at 0.3 eV, the lowest energy that is looked at, so no onset is given. A clear window, in which it stays under 1 just above the plasmon, is looked for only where the plasmon lies under 5 eV.", "Between 0.5 and 5 eV, a small sphere of it in water absorbs with its most prominent peak at 1.93 eV, where its cross-section for each volume is 22 μm² per μm³ and ε is −1.4 + 8.9i. By 5 eV that cross-section has risen further, to 41. The sphere's plasmon needs ε₁ near −3.5 and a small ε₂."]}, "run_times": {"this_property": ["r²SCAN single point with independent-particle optics (4 atoms, 1,024 k-points, 65 bands, k·p interpolation between the k-points): 23 s on 4 vCPUs (Intel Xeon)."]}}